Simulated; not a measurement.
{"formula": "NbNi3Pt4", "space_group": "I4/mmm", "property": "Bader charges", "method": {"name": "r²SCAN, with Bader's analysis of the density", "program": "our DFT code", "known_error": "In our tests on over 100 crystals, our DFT code's and VASP's mean charges of an element differed by 0.01 e in the median, and by about 0.3 e at most, in perchlorates, where our DFT code's match a calculation with all the electrons."}, "notes": ["Sites are numbered by element in the order of the structure's list, and are given only where an element's atoms differ by 0.05 e or more.", "A Bader charge is not an oxidation state: in a salt it's usually smaller, and in an alloy it also counts how the atoms share the space.", "Our own script averages the atoms' charges, and gives any maximum of the density on a bond between two like atoms of a non-metal or metalloid to those atoms.", "Electrons between the atoms, as in an electride, count as an atom's unless the density has a maximum there.", "The values leave out spin–orbit coupling.", "The remaining notes are on the crystal's structure and ground state.", "r²SCAN can give a metal moments that are too large, or that the real one lacks, and can choose the wrong order."], "caution": "The crystal's structure or ground state is in some doubt; see the notes after the results.", "values": {"mean_charges_e": {"Nb": 1.67, "Ni": 0.27, "Pt": -0.62}, "charges_of_unlike_sites_e": {"Ni1": 0.08, "Ni2": 0.36}, "mean_basin_volumes_Å3": {"Nb": 11.4, "Ni": 10.5, "Pt": 17.0}}, "structure": {"cell": {"a": 3.864, "c": 14.843}, "sites": [["Nb", "2a", 0, 0, 0], ["Ni", "2b", 0, 0, 0.5], ["Ni", "4e", 0, 0, 0.2533], ["Pt", "8g", 0, 0.5, 0.1272]], "relaxed_in": "r²SCAN", "starting_structure": "a calculated one from the Alexandria database"}, "ground_state": {"method": "r²SCAN", "program": "our DFT code", "energy_above_hull_meV_per_atom": 41, "magnetic_order": "antiferromagnetic", "kind_of_order_is_decided_in_this_method": false}, "notes_on_the_results": {"notes": ["The remaining notes are on the crystal's structure and ground state.", "The magnetic order is undecided, since the lowest states are too close to rank with confidence.", "In its magnetic order, a distortion strains the crystal by up to 0.3%, which is averaged out in the structure that is given."]}, "run_times": {"this_property": ["Our DFT code, r²SCAN single point with Bader charges (16 atoms, 400 k-points, spin-polarised): 61 s on 16 vCPUs (AMD EPYC)."]}}